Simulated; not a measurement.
{"formula": "Sr6YGa(BO3)6", "space_group": "R-3", "property": "Seebeck coefficient against doping and temperature", "of": {"carriers": "holes"}, "method": {"name": "Boltzmann equation at a constant relaxation time, on r²SCAN's bands with spin–orbit coupling", "program": "The DFT code and BoltzTraP2 26.3.1", "known_error": "In our only tests with gaps over 1 eV in r²SCAN, on three oxides and TiCoSb, whose gaps reach 2.2 eV, it fell short of all 14 measured coefficients, typically by a third."}, "notes": ["BoltzTraP2 interpolated the bands from 88 k-points that symmetry leaves distinct, and misses further points near the edges by about 3 meV.", "Each mass is that of one parabolic band with as many holes and the same conductivity or Seebeck coefficient.", "The values without an axis are for grains of all orientations side by side.", "While one sign of carrier conducts, the coefficient depends on how the relaxation time changes with energy, and not on its length. The second set of values has scattering in proportion to the density of states, which in doped crystals missed measurements by more, nearly always falling short, and sometimes had the wrong sign.", "Doping only moves the Fermi level in the static crystal's bands, which is crude at 10²¹ per cm³. Phonon drag and polarons are left out, and whether the crystal can be so doped or so heated isn't calculated.", "The remaining notes are on the crystal's structure and ground state.", "The gap in r²SCAN is typically 20 to 30% too narrow, by our tests."], "caution": "Some of these results are doubtful; see the notes after them.", "values": {"net_doping_per_cm3": [1e+18, 1e+19, 1e+20, 1e+21], "seebeck_coefficient_microvolt_per_K": {"300 K": [816, 618, 419, 223], "600 K": [857, 659, 460, 260], "900 K": [875, 676, 478, 278]}, "seebeck_coefficient_with_scattering_by_density_of_states_microvolt_per_K": {"300 K": [835, 637, 439, 247], "600 K": [870, 671, 473, 272], "900 K": [888, 690, 491, 291]}, "seebeck_coefficient_by_axis_microvolt_per_K": {"a": {"300 K": [822, 624, 426, 229], "600 K": [857, 658, 460, 259], "900 K": [873, 675, 476, 276]}, "c": {"300 K": [796, 597, 399, 203], "600 K": [859, 660, 462, 264], "900 K": [880, 682, 484, 284]}}, "conductivity_over_relaxation_time_1e18_per_ohm_m_s": {"300 K": [0.0012, 0.012, 0.12, 1.1], "600 K": [0.00091, 0.0091, 0.091, 0.88], "900 K": [0.00074, 0.0074, 0.074, 0.72]}, "conductivity_over_relaxation_time_by_axis_1e18_per_ohm_m_s": {"a": {"300 K": [0.0014, 0.014, 0.14, 1.3], "600 K": [0.0011, 0.011, 0.11, 1.0], "900 K": [0.00086, 0.0086, 0.085, 0.83]}, "c": {"300 K": [0.00087, 0.0087, 0.086, 0.77], "600 K": [0.00061, 0.0061, 0.061, 0.58], "900 K": [0.0005, 0.005, 0.05, 0.49]}}, "fermi_level_below_the_valence_band_top_eV": {"300 K": [-0.2, -0.14, -0.08, -0.02], "600 K": [-0.44, -0.32, -0.2, -0.08], "900 K": [-0.69, -0.51, -0.33, -0.15]}, "conductivity_mass_in_electron_masses": {"300 K": [23, 23, 24, 25], "600 K": [31, 31, 31, 32], "900 K": [38, 38, 38, 39]}, "seebeck_mass_in_electron_masses": {"300 K": [12, 12, 12, 12], "600 K": [8.4, 8.4, 8.3, 8.0], "900 K": [6.4, 6.4, 6.4, 6.1]}, "highest_power_factor_over_relaxation_time_1e10_W_per_m_K2_s": {"300 K": 5.6, "600 K": 6.0, "900 K": 5.5}, "doping_at_that_power_factor_per_cm3": {"300 K": 1e+21, "600 K": 1e+21, "900 K": 1e+21}, "seebeck_coefficient_at_that_power_factor_microvolt_per_K": {"300 K": 223, "600 K": 260, "900 K": 278}, "gap_of_these_bands_eV": 5.41}, "structure": {"cell": {"a": 12.189, "c": 9.134}, "sites": [["Sr", "18f", 0.0422, 0.4715, 0.305], ["Y", "3a", 0, 0, 0], ["Ga", "3b", 0, 0, 0.5], ["B", "18f", 0.057, 0.1919, 0.2419], ["O", "18f", 0.0071, 0.2629, 0.1913], ["O", "18f", 0.0323, 0.8714, 0.1511], ["O", "18f", 0.0433, 0.1563, 0.388]], "relaxed_in": "r²SCAN", "starting_structure": "a calculated one from the Materials Cloud three-dimensional crystals database, as copied in the data set Massive Atomic Diversity"}, "ground_state": {"method": "r²SCAN", "program": "dft", "energy_above_hull_meV_per_atom": 0, "magnetic_order": "none"}, "notes_on_the_results": {"notes": ["The holes are so heavy that they may hop rather than move in bands, which the calculation assumes.", "The bands have a gap of 5.41 eV, against a gap of 5.42 eV without spin–orbit coupling.", "Within 0.3 eV of their top, the valence bands have maxima at the zone-boundary point k = (0.5, 0, 0.5) (3 valleys), at a point near the zone-boundary point k = (1, 0, 0) (2 valleys, 0.03 eV lower), at the zone-boundary point k = (0, 1, 0.5) (one valley, shared by 2 bands, 0.12 eV lower) and at a point near k = (0, 0, 0.75) (2 valleys, 0.27 eV lower). Here k is in the reciprocal axes of the conventional cell. Valleys with a barrier of under 15 meV between them count as one.", "The highest power factor is sought among the dopings of 10¹⁷ to 10²¹ per cm³ that give the coefficient the carriers' own sign, and leave the Fermi level within 0.5 eV of the gap. At 300, 600 and 900 K it is still rising at one of those limits."]}, "run_times": {"this_property": ["r²SCAN+SOC single point with band energies, 3 runs (32 atoms, 3×3×3 k-mesh): from 25 s (bands at 19 k-points) to 70 s (bands at 78 k-points) on 16 vCPUs (AMD EPYC), summing to 2.1 min.", "BoltzTraP2, band interpolation and Boltzmann transport (32 atoms, 21 bands, 88 irreducible k-points): 7 s on 4 vCPUs (AMD EPYC).", "BoltzTraP2, band interpolation and search for valleys (32 atoms, 21 bands, 88 irreducible k-points): 3 s on 4 vCPUs (AMD EPYC).", "Together these used 34 vCPU-minutes."]}}